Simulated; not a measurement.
{"formula": "C12H32Cl2CuN4O8", "space_group": "P-1", "property": "orbital make-up of the electronic states", "method": {"name": "r²SCAN+rVV10, with Löwdin's projections of the states", "program": "our DFT code", "known_error": "In our tests on 61 crystals, our DFT code and VASP agreed within 0.05 eV on a centre and 1 point on a share nine times in ten, but another choice of orbitals often changes a share by 10 to 60% of itself, and typically moves a centre by 0.1 eV, or by 0.3 for an early metal's d and 0.7 for a metal's p."}, "notes": ["Our DFT code projects the states on free atoms' orbitals, made orthogonal by Löwdin's method, and our own script averages over energy, so counts and shares are approximate.", "A shell's centre is the mean energy of the middle 80% of its filled states, over all its element's atoms, and its marks are the means around their 10% and 90% points. Its count includes its share of the bonds, so a formally empty shell has one too.", "Energies are from the valence-band top, and states are counted down to −12 eV. A shell may have gaps between its marks, so its centre is a mean and needn't be a level. Weight in a distant band can pull a mark far out, and the centre too.", "The shares of the highest filled and the lowest empty state are means over any states that are degenerate with them. Those within 0.3 eV can differ, since a flatter band nearby can outweigh that state.", "The rest of the states lies in shells that aren't named, such as most elements' outer s, or in no orbital, as between the atoms. Most metals' empty p shells aren't projected on, so their neighbours' counts and shares take in part of that weight.", "The remaining notes are on the crystal's structure and ground state.", "Without a U, the gap in r²SCAN+rVV10 of a compound with moments on an open d shell can be several times too narrow.", "r²SCAN+rVV10 can choose the wrong magnetic order, or give one to a crystal that really has none."], "caution": "Some of these results are doubtful; see the notes after them.", "structure": {"cell": {"a": 7.693, "b": 8.461, "c": 9.708, "alpha": 65.11, "beta": 66.81, "gamma": 64.48}, "sites": [["N", "2i", 0.0595, 0.1302, 0.7592], ["N", "2i", 0.1496, 0.7685, 0.9413], ["H", "2i", -0.0236, 0.967, 0.7005], ["H", "2i", 0.0446, 0.7102, 0.9663], ["H", "2i", 0.0585, 0.6643, 0.4282], ["H", "2i", 0.1175, 0.5972, 0.2619], ["H", "2i", 0.1729, 0.2981, 0.7826], ["H", "2i", 0.1841, 0.0312, 0.561], ["H", "2i", 0.2522, 0.671, 0.0013], ["H", "2i", 0.2525, 0.3501, 0.4856], ["H", "2i", 0.2732, 0.6977, 0.729], ["H", "2i", 0.3033, 0.8334, 0.2938], ["H", "2i", 0.3419, 0.8058, 0.1134], ["H", "2i", 0.3343, 0.0722, 0.7998], ["H", "2i", 0.3921, 0.8196, 0.7521], ["H", "2i", 0.4198, 0.6128, 0.2676], ["H", "2i", 0.4326, 0.1304, 0.5135], ["H", "2i", 0.455, 0.3027, 0.5558], ["Cu", "1a", 0, 0, 0], ["C", "2i", 0.1041, 0.7079, 0.2991], ["C", "2i", 0.1142, 0.9861, 0.6869], ["C", "2i", 0.2328, 0.1863, 0.732], ["C", "2i", 0.248, 0.809, 0.7708], ["C", "2i", 0.302, 0.7435, 0.2406], ["C", "2i", 0.3486, 0.2455, 0.5614], ["O", "2i", 0.0441, 0.3931, 0.1883], ["O", "2i", 0.2715, 0.1933, 0.0368], ["O", "2i", 0.2961, 0.131, 0.2914], ["O", "2i", 0.3827, 0.3829, 0.0843], ["Cl", "2i", 0.2489, 0.2747, 0.1501]], "relaxed_in": "r²SCAN+rVV10", "starting_structure": "a measured one from the Crystallography Open Database"}, "values": {"filled_shells": {"N 2p": {"electrons_per_atom": 3.8, "centre_eV": -5.95, "lower_mark_eV": -9.9, "upper_mark_eV": -2.1}, "H 1s": {"electrons_per_atom": 0.7, "centre_eV": -5.82, "lower_mark_eV": -10.6, "upper_mark_eV": -3.3}, "Cu 3d": {"electrons_per_atom": 9.4, "centre_eV": -2.55, "lower_mark_eV": -4.5, "upper_mark_eV": -1.7}, "C 2p": {"electrons_per_atom": 3.0, "centre_eV": -5.45, "lower_mark_eV": -8.8, "upper_mark_eV": -3.3}, "O 2p": {"electrons_per_atom": 4.7, "centre_eV": -4.2, "lower_mark_eV": -8.9, "upper_mark_eV": -1.8}, "Cl 3p": {"electrons_per_atom": 1.4, "centre_eV": -8.73, "lower_mark_eV": -9.0, "upper_mark_eV": -7.1}}, "shares_within_0.3_eV_of_the_valence_band_top_percent": {"N 2p": 51, "Cu 3d": 28, "H 1s": 7, "C 2p": 6, "O 2p": 1, "the rest": 8}, "shares_within_0.3_eV_of_the_conduction_band_bottom_percent": {"Cu 3d": 50, "N 2p": 36, "H 1s": 4, "C 2p": 3, "the rest": 7}, "shares_of_the_highest_filled_state_percent": {"N 2p": 52, "Cu 3d": 28, "H 1s": 7, "C 2p": 6, "O 2p": 1, "the rest": 8}, "shares_of_the_lowest_empty_state_percent": {"Cu 3d": 50, "N 2p": 35, "H 1s": 4, "C 2p": 3, "the rest": 8}, "other_spins_edge_below_the_valence_band_top_eV": 1.52, "other_spins_edge_above_the_conduction_band_bottom_eV": 3.08, "top_and_bottom_have_opposite_spins": true}, "ground_state": {"method": "r²SCAN+rVV10", "program": "our DFT code", "energy_above_hull_meV_per_atom": 435, "magnetic_order": "ferromagnetic", "kind_of_order_is_decided_in_this_method": false}, "notes_on_the_results": {"notes": ["What a shell has below the lowest energy that is counted, as in the 2s bands of N, O and F, is left out, so its count can be short. That limit may run through a band here, so the marks and centres of H 1s may depend on it.", "The remaining notes are on the crystal's structure and ground state.", "Its volume ends 8% smaller than in the measured structure from which it began. The calculation leaves out thermal and zero-point expansion.", "The magnetic order is undecided, since the lowest states are too close to rank with confidence. The spins lie 7.7 Å or more apart and hardly couple, so they would be paramagnetic at all but the lowest temperatures."]}, "run_times": {"this_property": ["Our DFT code, r²SCAN+rVV10 single point with density of states (59 atoms, 48 k-points, 504-point k-mesh for the density of states, spin-polarised): 3.9 min on 16 vCPUs (AMD EPYC)."]}}